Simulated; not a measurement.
{"material": "Pnma FeB(001) on P6₃/mmc V₂AlC(0001)", "family": "joints between two conductors", "design": {"substrate": "V2AlC", "film": "FeB", "fit": 1}, "method": "One abrupt interface between two stoichiometric slabs in vacuum, at 0 K, with the film strained to the substrate. Indices are on the axes of each space group's standard setting. Each crystal was relaxed beforehand in r²SCAN+rVV10 in VASP. The learned potential PET-MAD ranked its faces and endings, and with D3 chose the arrangement, and but for magnetic metals and some other magnets set the film's thinning and inner displacements and each slab's far face, which DFT holds as they are. r²SCAN+rVV10 in our DFT code (PAW, 480 eV, dipole correction) relaxed up to 6 Å on each side of the interface, and the same atoms of each slab alone, for up to three pairs of endings. The values are those of the pair whose joined cell has the lowest energy in that DFT, once their unlike far faces are allowed for. The joined cells have the same atoms, and what one far face costs more than another is taken from single points of the same method, on slabs as wide as one repeat of the ending, which have those far faces, as the potential relaxed them, under the same top.", "check_against_measurements": {"summary": "The works were compared with published values for 30 pairs. The 6 pairs of solid elements, whose values rest on estimated surface energies, were 0.27 J/m² off (root mean square), but the 24 of a metal on a carbide, nitride or boride, mostly measured as liquid drops and then raised by 28% (the median by which the solid metals' calculated surface energies exceed their liquids' measured surface tensions), were 1.3 J/m² too high on average, and their differences hardly beat predicting none (1.15 against 1.26 J/m²). The work functions of 41 faces, nearly all of elements, were 0.31 eV off, and 0.11 eV too low on average. Works between other compounds, and the distance, are unchecked. About a fifth of the library was added after this comparison: most of its magnets, ordered alloys and semimetals, every crystal of over 24 atoms, and those with Pr, Nd or a noble gas.", "properties": {"work of separation": {"bar": "missed, with an error in a change of 1.18 J/m², against a bar of 0.45 and 1.44 for predicting no change", "least_change_taken_as_resolved": "1.45 J/m²"}, "contact potential": {"bar": "missed, with an error in a change of 0.41 eV, against a bar of 0.30 and 0.82 for predicting no change", "least_change_taken_as_resolved": "0.45 eV"}}}, "warnings": ["r²SCAN often makes a magnetic metal's moments too large, as it may FeB's.", "Nothing tests how far the two crystals would react in time, or whether this interface could be grown. Other faces, endings or oxygen contents can give very different values."], "caution": "Some of these results are doubtful; see the notes after them.", "substrate": {"formula": "V2AlC", "space_group": "P6_3/mmc", "lattice_lengths_A": [2.88, 2.88, 13.097], "face": "(0001)", "cells_in_the_ending": 1, "outer_planes_before_relaxing": "V, C at 1.1 Å, V at 2.3 Å", "on_the_relaxed_bare_face": "each element's outermost atom lies at a depth of 0.0 Å for V, 1.0 Å for C and 4.4 Å for Al", "bare_work_function_eV": 4.91}, "film": {"formula": "FeB", "space_group": "Pnma", "lattice_lengths_A": [5.477, 2.916, 4.067], "face": "(001)", "cells_in_the_ending": 1, "outer_planes_before_relaxing": "FeB, FeB at 1.0 Å, FeB at 2.0 Å, FeB at 3.0 Å", "on_the_relaxed_bare_face": "each element's outermost atom lies at a depth of 0.0 Å for B and 0.0 Å for Fe", "note": "The lattice lengths are the unstrained crystal's, and the bare levels the strained film's.", "bare_work_function_eV": 4.7}, "fit": "4 cells of FeB(001) on 9 of V₂AlC(0001), with [010] along [11-20], in 64.6 Å² and 168 atoms; the film is strained by +4.4% and −3.1% in the plane and −0.7% along its normal", "values": {"work_of_separation_J_per_m2": 5.43, "shortest_distance_across_A": 2.12, "contact_potential_eV": -0.21}, "standard_errors": {}, "definitions": {"work_of_separation_J_per_m2": "The energy to part the interface into two relaxed slabs, with the film still strained.", "shortest_distance_across_A": "The shortest distance between an atom of the substrate and one of the film.", "contact_potential_eV": "The film's work function less the substrate's, on the bare faces that join."}, "search": ["the learned potential PET-MAD, with D3's dispersion, relaxed 64 placings of 4 pairs of endings, and has a work of separation of 6.56 J/m² for this one", "V₂AlC ends, before relaxing and in one cell of its face, in V, C at 1.1 Å, V at 2.3 Å", "FeB ends, before relaxing and in one cell of its face, in FeB, FeB at 1.0 Å, FeB at 2.0 Å, FeB at 3.0 Å", "the potential has no spin, and was given Cr in place of Fe", "in the search, magnetic FeB kept its bulk's structure throughout"], "other_endings": ["in the same DFT with FeB ending in FeB, FeB at 1.1 Å, FeB at 2.0 Å, which ranks 0.30 J/m² behind: contact potential −0.18 eV and work of separation 5.32 J/m², with a bare work function of 4.73 eV for FeB and B–V nearest across (its joined cell's furthest atom, of Fe, moved 0.39 Å)"], "bonding": "shortest distance across 2.12 Å (B–V, the film's atom first); contacts within 1.17 times their covalent radii and 0.7 Å of both atoms' shortest: B–V 21.7 per nm² at 2.12–2.60 Å, Fe–V 24.8 per nm² at 2.37–2.99 Å", "magnetism": ["bulk FeB is ferromagnetic, with 2.2 µB on Fe and 2.0 µB for each formula unit, which came lowest from 10 collinear starts in VASP's r²SCAN before it was relaxed, by 5 meV for each magnetic atom; longer and non-collinear orders weren't tried, and the real crystal's may differ", "in our DFT code's spheres, which differ from VASP's, its magnetic atoms nearest the interface have 1.9 to 2.5 µB on Fe, against 2.1 to 2.6 µB on Fe at the bare face; inside the slab they have 2.0 to 2.1 µB on Fe", "with spins started as in the bulk, the joined cell has 102.1 µB, and its parts 103.2"], "moments_of_the_structures_atoms_bohr_magnetons": [0.0, 0.02, -0.0, 0.02, -0.0, -0.03, 0.0, 0.12, 0.0, 0.04, -0.0, -0.01, -0.0, 0.05, 0.02, -0.28, 0.0, 0.04, -0.0, 0.02, -0.0, -0.01, -0.0, 0.2, 0.0, 0.0, -0.0, -0.02, -0.0, 0.04, 0.01, -0.19, 0.01, 0.05, -0.0, 0.01, -0.0, 0.02, -0.01, 0.17, 0.0, 0.01, -0.0, 0.0, -0.0, 0.01, 0.0, -0.12, 0.0, 0.03, -0.0, -0.01, 0.0, -0.01, 0.0, -0.04, 0.01, 0.04, -0.0, 0.01, -0.0, 0.01, 0.01, -0.03, 0.0, 0.03, -0.0, -0.01, -0.0, 0.01, 0.01, -0.29, 2.7, -0.11, -0.06, 2.25, 2.08, -0.05, -0.05, 2.16, 2.11, -0.05, -0.05, 2.1, 2.01, -0.05, -0.05, 2.06, 2.02, -0.04, -0.06, 2.23, 2.36, -0.06, -0.02, 1.94, 2.7, -0.11, -0.06, 2.25, 2.07, -0.05, -0.05, 2.16, 2.11, -0.05, -0.05, 2.13, 2.09, -0.05, -0.05, 2.12, 2.17, -0.04, -0.06, 2.29, 2.52, -0.06, -0.01, 1.97, 2.7, -0.11, -0.06, 2.25, 2.07, -0.05, -0.05, 2.15, 2.11, -0.05, -0.05, 2.1, 2.08, -0.05, -0.05, 2.21, 2.03, -0.04, -0.06, 2.36, 2.12, -0.06, -0.02, 2.16, 2.7, -0.11, -0.06, 2.25, 2.08, -0.05, -0.05, 2.15, 2.11, -0.05, -0.05, 2.1, 2.02, -0.05, -0.05, 2.04, 2.02, -0.04, -0.05, 2.27, 2.25, -0.06, -0.02, 2.15], "structure": {"cell_A": [[2.88, 0.0, 0.0], [-1.44, 22.445, 0.0], [0.0, 0.0, 38.4]], "symbols": "Al V C V Al V C V Al V C V Al V C V Al V C V Al V C V Al V C V Al V C V Al V C V Al V C V Al V C V Al V C V Al V C V Al V C V Al V C V Al V C V Al V C V Al V C V Fe B B Fe Fe B B Fe Fe B B Fe Fe B B Fe Fe B B Fe Fe B B Fe Fe B B Fe Fe B B Fe Fe B B Fe Fe B B Fe Fe B B Fe Fe B B Fe Fe B B Fe Fe B B Fe Fe B B Fe Fe B B Fe Fe B B Fe Fe B B Fe Fe B B Fe Fe B B Fe Fe B B Fe Fe B B Fe Fe B B Fe Fe B B Fe", "substrate_atoms": 72, "positions_from_the_learned_potential_A": [[0.0, 1.67, 7.27], [1.44, 0.83, 9.48], [0.0, 0.0, 10.6], [0.0, 1.67, 11.73], [1.44, 0.83, 13.88], [2.77, 1.63, 16.03], [1.32, 22.41, 17.13], [1.26, 0.75, 18.3], [1.44, 4.16, 7.27], [0.0, 3.33, 9.48], [1.44, 2.5, 10.6], [1.44, 4.16, 11.73], [0.0, 3.33, 13.88], [1.38, 4.16, 16.1], [1.32, 2.43, 17.12], [-0.14, 3.25, 18.26], [0.0, 6.65, 7.27], [1.44, 5.82, 9.48], [0.0, 4.99, 10.6], [0.0, 6.65, 11.73], [1.44, 5.82, 13.88], [-0.01, 6.6, 16.1], [-0.05, 4.98, 17.26], [1.39, 5.82, 18.48], [1.44, 9.15, 7.27], [0.0, 8.31, 9.48], [1.44, 7.49, 10.6], [1.44, 9.15, 11.73], [0.0, 8.31, 13.88], [1.49, 9.19, 16.11], [1.45, 7.44, 17.15], [0.04, 8.32, 18.25], [0.0, 11.64, 7.27], [1.44, 10.81, 9.48], [0.0, 9.98, 10.6], [0.0, 11.64, 11.73], [1.44, 10.81, 13.88], [0.1, 11.6, 16.08], [0.09, 10.04, 17.29], [1.58, 10.96, 18.55], [1.44, 14.14, 7.27], [0.0, 13.3, 9.48], [1.44, 12.47, 10.6], [1.44, 14.13, 11.73], [0.0, 13.3, 13.88], [1.54, 14.18, 16.02], [1.57, 12.48, 17.11], [0.15, 13.37, 18.16], [0.0, 16.63, 7.27], [1.44, 15.8, 9.48], [0.0, 14.97, 10.6], [0.0, 16.63, 11.73], [1.44, 15.79, 13.88], [0.04, 16.62, 16.0], [0.1, 15.04, 17.15], [1.52, 15.86, 18.37], [1.44, 19.12, 7.27], [0.0, 18.29, 9.48], [1.44, 17.46, 10.6], [1.44, 19.12, 11.73], [0.0, 18.29, 13.88], [1.43, 19.13, 15.94], [1.48, 17.45, 17.08], [0.02, 18.34, 18.11], [0.0, 21.62, 7.27], [1.44, 20.78, 9.48], [0.0, 19.95, 10.6], [0.0, 21.62, 11.73], [1.44, 20.78, 13.88], [-0.08, 21.62, 15.99], [-0.05, 19.97, 17.03], [1.35, 20.74, 18.23], [1.3, 5.37, 31.13], [-0.24, 3.77, 31.11], [1.53, 8.98, 30.19], [-0.01, 7.38, 30.17], [-0.19, 4.58, 29.11], [1.35, 6.18, 29.09], [-0.06, 6.58, 28.17], [1.48, 8.18, 28.15], [1.3, 5.37, 27.09], [-0.24, 3.77, 27.07], [1.53, 8.98, 26.15], [-0.01, 7.38, 26.13], [-0.19, 4.58, 25.07], [1.35, 6.18, 25.05], [-0.06, 6.58, 24.13], [1.48, 8.18, 24.11], [1.3, 5.37, 23.05], [-0.24, 3.77, 23.03], [1.53, 8.98, 22.11], [-0.01, 7.38, 22.09], [-0.19, 4.58, 21.03], [1.35, 6.18, 21.02], [-0.06, 6.58, 20.09], [1.48, 8.18, 20.07], [-0.5, 22.21, 31.13], [0.84, 20.61, 31.11], [1.17, 3.37, 30.19], [2.51, 1.77, 30.17], [0.89, 21.41, 29.11], [0.99, 0.57, 29.09], [2.46, 0.97, 28.17], [1.12, 2.57, 28.15], [-0.5, 22.21, 27.09], [0.84, 20.61, 27.07], [1.17, 3.37, 26.15], [2.51, 1.77, 26.13], [0.89, 21.41, 25.07], [0.99, 0.57, 25.05], [2.46, 0.97, 24.13], [1.12, 2.57, 24.11], [-0.5, 22.21, 23.05], [0.84, 20.61, 23.03], [1.17, 3.37, 22.11], [2.51, 1.77, 22.09], [0.89, 21.41, 21.03], [0.99, 0.57, 21.02], [2.46, 0.97, 20.09], [1.12, 2.57, 20.07], [-0.86, 16.6, 31.13], [0.48, 15.0, 31.11], [-0.63, 20.21, 30.19], [0.71, 18.61, 30.17], [0.53, 15.8, 29.11], [-0.81, 17.4, 29.09], [0.66, 17.8, 28.17], [-0.68, 19.4, 28.15], [-0.86, 16.6, 27.09], [0.48, 15.0, 27.07], [-0.63, 20.21, 26.15], [0.71, 18.61, 26.13], [0.53, 15.8, 25.07], [-0.81, 17.4, 25.05], [0.66, 17.8, 24.13], [-0.68, 19.4, 24.11], [-0.86, 16.6, 23.05], [0.48, 15.0, 23.03], [-0.63, 20.21, 22.11], [0.71, 18.61, 22.09], [0.53, 15.8, 21.03], [-0.81, 17.4, 21.02], [0.66, 17.8, 20.09], [-0.68, 19.4, 20.07], [1.66, 10.99, 31.13], [0.12, 9.38, 31.11], [1.89, 14.6, 30.19], [0.35, 12.99, 30.17], [0.17, 10.19, 29.11], [1.71, 11.79, 29.09], [0.3, 12.19, 28.17], [1.84, 13.79, 28.15], [1.66, 10.99, 27.09], [0.12, 9.38, 27.07], [1.89, 14.6, 26.15], [0.35, 12.99, 26.13], [0.17, 10.19, 25.07], [1.71, 11.79, 25.05], [0.3, 12.19, 24.13], [1.84, 13.79, 24.11], [1.66, 10.99, 23.05], [0.12, 9.38, 23.03], [1.89, 14.6, 22.11], [0.35, 12.99, 22.09], [0.17, 10.19, 21.03], [1.71, 11.79, 21.02], [0.3, 12.19, 20.09], [1.84, 13.79, 20.07]], "relaxed_positions_A": [[0.0, 1.67, 7.27], [1.44, 0.83, 9.48], [0.0, 0.0, 10.6], [0.0, 1.67, 11.73], [1.44, 0.83, 13.88], [2.8, 1.64, 16.05], [1.36, 22.41, 17.16], [1.31, 0.78, 18.36], [1.44, 4.16, 7.27], [0.0, 3.33, 9.48], [1.44, 2.5, 10.6], [1.44, 4.16, 11.73], [0.0, 3.33, 13.88], [1.39, 4.17, 16.1], [1.36, 2.45, 17.15], [-0.09, 3.26, 18.29], [0.0, 6.65, 7.27], [1.44, 5.82, 9.48], [0.0, 4.99, 10.6], [0.0, 6.65, 11.73], [1.44, 5.82, 13.88], [-0.01, 6.62, 16.1], [-0.04, 4.97, 17.26], [1.41, 5.85, 18.49], [1.44, 9.15, 7.27], [0.0, 8.31, 9.48], [1.44, 7.49, 10.6], [1.44, 9.15, 11.73], [0.0, 8.31, 13.88], [1.47, 9.19, 16.1], [1.44, 7.47, 17.17], [0.01, 8.33, 18.27], [0.0, 11.64, 7.27], [1.44, 10.81, 9.48], [0.0, 9.98, 10.6], [0.0, 11.64, 11.73], [1.44, 10.81, 13.88], [0.06, 11.63, 16.07], [0.05, 10.03, 17.26], [1.52, 10.92, 18.53], [1.44, 14.14, 7.27], [0.0, 13.3, 9.48], [1.44, 12.47, 10.6], [1.44, 14.13, 11.73], [0.0, 13.3, 13.88], [1.51, 14.19, 16.04], [1.52, 12.49, 17.14], [0.1, 13.37, 18.19], [0.0, 16.63, 7.27], [1.44, 15.8, 9.48], [0.0, 14.97, 10.6], [0.0, 16.63, 11.73], [1.44, 15.79, 13.88], [0.04, 16.62, 16.0], [0.06, 15.05, 17.18], [1.48, 15.87, 18.38], [1.44, 19.12, 7.27], [0.0, 18.29, 9.48], [1.44, 17.46, 10.6], [1.44, 19.12, 11.73], [0.0, 18.29, 13.88], [1.45, 19.15, 15.96], [1.48, 17.46, 17.07], [0.04, 18.33, 18.12], [0.0, 21.62, 7.27], [1.44, 20.78, 9.48], [0.0, 19.95, 10.6], [0.0, 21.62, 11.73], [1.44, 20.78, 13.88], [-0.06, 21.64, 16.02], [-0.02, 19.99, 17.07], [1.39, 20.73, 18.25], [1.3, 5.35, 31.09], [-0.24, 3.75, 31.07], [1.54, 8.96, 30.14], [-0.01, 7.36, 30.13], [-0.19, 4.55, 29.07], [1.36, 6.15, 29.05], [-0.06, 6.55, 28.12], [1.48, 8.16, 28.11], [1.3, 5.35, 27.05], [-0.24, 3.75, 27.03], [1.54, 8.96, 26.11], [-0.01, 7.36, 26.09], [-0.19, 4.55, 25.03], [1.36, 6.15, 25.01], [-0.07, 6.55, 24.09], [1.47, 8.14, 24.08], [1.33, 5.42, 22.98], [-0.2, 3.82, 23.02], [1.53, 9.0, 22.11], [-0.01, 7.36, 22.07], [-0.12, 4.67, 20.92], [1.39, 6.22, 20.86], [-0.03, 6.68, 19.97], [1.45, 8.21, 20.19], [-0.5, 22.18, 31.09], [0.84, 20.58, 31.07], [1.18, 3.35, 30.14], [2.51, 1.75, 30.13], [0.89, 21.39, 29.07], [1.0, 0.54, 29.05], [2.46, 0.94, 28.12], [1.12, 2.54, 28.11], [-0.5, 22.18, 27.05], [0.84, 20.58, 27.03], [1.18, 3.35, 26.11], [2.51, 1.75, 26.09], [0.89, 21.39, 25.03], [1.0, 0.54, 25.01], [2.46, 0.92, 24.07], [1.14, 2.53, 24.07], [-0.47, 22.24, 22.93], [0.84, 20.62, 22.92], [1.24, 3.46, 22.12], [2.6, 1.8, 22.05], [0.94, 21.5, 20.75], [1.16, 0.71, 20.77], [2.65, 1.26, 19.95], [1.25, 2.78, 20.2], [-0.86, 16.57, 31.09], [0.48, 14.97, 31.07], [-0.62, 20.18, 30.14], [0.71, 18.58, 30.13], [0.53, 15.78, 29.07], [-0.8, 17.38, 29.05], [0.66, 17.78, 28.12], [-0.68, 19.38, 28.11], [-0.86, 16.57, 27.05], [0.48, 14.97, 27.03], [-0.62, 20.18, 26.11], [0.71, 18.58, 26.09], [0.53, 15.78, 25.03], [-0.8, 17.38, 25.01], [0.64, 17.75, 24.08], [-0.69, 19.37, 24.04], [-0.88, 16.55, 23.0], [0.44, 14.94, 23.01], [-0.6, 20.24, 22.0], [0.7, 18.55, 22.06], [0.47, 15.66, 20.97], [-0.85, 17.23, 20.92], [0.62, 17.56, 20.0], [-0.8, 19.24, 20.14], [1.66, 10.96, 31.09], [0.12, 9.36, 31.07], [1.9, 14.57, 30.14], [0.35, 12.97, 30.13], [0.17, 10.16, 29.07], [1.72, 11.76, 29.05], [0.3, 12.17, 28.12], [1.84, 13.77, 28.11], [1.66, 10.96, 27.05], [0.12, 9.36, 27.03], [1.9, 14.57, 26.11], [0.35, 12.97, 26.09], [0.17, 10.16, 25.03], [1.72, 11.76, 25.01], [0.28, 12.14, 24.09], [1.82, 13.73, 24.07], [1.63, 10.96, 22.99], [0.1, 9.37, 23.03], [1.85, 14.55, 22.1], [0.27, 12.89, 22.05], [0.12, 10.11, 20.94], [1.61, 11.67, 20.88], [0.16, 12.04, 19.96], [1.66, 13.66, 20.16]], "largest_force_eV_per_A": 0.079}, "notes_on_the_results": {"warnings": ["The comparison with measurements ranked the pairs of endings by their works of separation less the learned potential's costs of cutting their faces, and wasn't repeated with this ranking."]}, "run_times": ["structure search with the learned potential PET-MAD and D3 (168 atoms): 275 s on 16 vCPUs (AMD EPYC).", "r²SCAN+rVV10 relaxation of a slab in our DFT code, 2 runs (168 atoms): 2,129 to 2,147 s each on 60 vCPUs (AMD EPYC, Intel Xeon).", "r²SCAN+rVV10 single point of a slab in our DFT code, 2 runs (168 atoms): 728 to 779 s each on 60 vCPUs (AMD EPYC, Intel Xeon).", "r²SCAN+rVV10 relaxation of a slab in our DFT code, 3 runs (72 to 96 atoms): 102 to 2,452 s each on 16 vCPUs (Intel Xeon).", "r²SCAN+rVV10 single point of a slab in our DFT code, 3 runs (72 to 96 atoms): 54 to 676 s each on 16 vCPUs (Intel Xeon).", "r²SCAN+rVV10 single points of two or three slabs that differ in their far faces, for the ranking, in our DFT code (24 to 32 atoms): 340 s on 16 vCPUs (Intel Xeon)."]}